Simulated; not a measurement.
{"formula": "Sc3Ru3Ga2B", "space_group": "P-62m", "property": "plasma frequency and Fermi velocity", "method": {"name": "r²SCAN", "program": "The DFT code and BoltzTraP2 26.3.1", "known_error": "In our tests on 28 metals, its plasma frequencies missed the measured ones by 13% in the median and were mostly too high, most of all in the magnets Fe and FeSn, at 1.7 and 2.6 times the measured."}, "notes": ["BoltzTraP2 interpolated the bands from 840 irreducible k-points. The sums over the Fermi surface are at 300 K, without spin–orbit coupling. The plasma frequency is Drude's, unscreened. All electrons are taken to have one mean free path λ, which isn't calculated. Correlations that make electrons heavier are left out."], "values": {"plasma_frequency_eV": 2.78, "rms_fermi_velocity_1e5_m_per_s": 3.55, "resistivity_times_mean_free_path_1e-16_ohm_m2": 23.8, "lowest_plasma_frequency_eV": 2.72, "highest_plasma_frequency_eV": 2.82, "resistivity_times_mean_free_path_along_best_axis_1e-16_ohm_m2": 22.3, "resistivity_times_mean_free_path_along_worst_axis_1e-16_ohm_m2": 24.6}, "structure": {"cell": {"a": 6.957, "c": 3.217}, "sites": [["Sc", "3f", 0.3655, 0, 0], ["Ru", "3g", 0.7624, 0, 0.5], ["Ga", "2d", "1/3", "2/3", 0.5], ["B", "1a", 0, 0, 0]], "relaxed_in": "r²SCAN", "starting_structure": "a calculated one from the Alexandria database"}, "ground_state": {"method": "r²SCAN", "program": "dft", "energy_above_hull_meV_per_atom": 0, "magnetic_order": "none"}, "notes_on_the_results": {"notes": ["The plasma frequency is 2.82 eV in the ab plane and 2.72 along c, with a root mean square of 2.78. On their own k-mesh, these sums have 0.35 states per eV and atom at the Fermi level.", "The resistivity times λ is 24.6 × 10⁻¹⁶ Ω m² in the ab plane and 22.3 along c, with a harmonic mean of 23.8."]}, "run_times": {"this_property": ["r²SCAN single point with band energies, 2 runs (9 atoms, 432 k-points): 22 s (bands at 64 k-points) and 29 s (bands at 154 k-points) on 4 vCPUs (AMD EPYC).", "r²SCAN single point with band energies, 5 runs (9 atoms, 432 k-points): from 14 s (bands at 320 k-points) to 21 s (bands at 840 k-points) on 16 vCPUs (AMD EPYC), summing to 87 s.", "BoltzTraP2, band interpolation and Boltzmann transport, 4 runs (9 atoms, 5 bands): from 4 s (64 irreducible k-points) to 8 s (840 irreducible k-points) on 4 vCPUs (AMD EPYC), summing to 22 s.", "Together these used 28 vCPU-minutes."]}}